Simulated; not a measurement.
{"material": "amorphous SiO₂/largely crystalline HfO₂ with an oxide layer of Ge, at 3.6×10¹⁴ cations/cm²", "family": "thinner and thicker dipole layers between amorphous silica and largely crystalline hafnia", "design": {"dopant": "Ge", "codopant": null, "share": 50, "cations": 4}, "added_cations_1e14_per_cm2": {"Ge": 3.63}, "method": "Learned potentials made this structure. NEP89 quenched the two films, and PET-MAD relaxed them, and then, with every mass set to 25 u, melted the middle of the stack at 5000 K, held it at 3200 K for 4.5 ps, cooled it to 1400 K in 9 ps and then to 100 K, and relaxed it. r²SCAN at 500 eV (PAW, Γ point, dipole correction) then relaxed it for up to 12 steps, towards 0.12 eV/Å. Atoms tagged 0 stayed where the potentials put them, and those tagged 2 moved as one body. The undoped stacks' and crystalline oxides' values were calculated beforehand in the DFT code, with the same PAW files. A threshold shift is the vacuum step of a blank, which is the same stack with a layer of HfO₂, less this stack's. The blank's layer has as many cations as this one. What HSE06 adds to the blank is taken from a blank with eight. No cell was tested for whether bonds still join the silica to the hafnia.", "check_against_measurements": "At this dose the method failed its check. With La, Al and Y, mean shifts from the blank were 0.165 V off, where predicting no shift gives 0.166, though the three came out in the measured order. From the stack with no layer, which wasn't the check's zero, they were 0.05 V off. The measured values were interpolated or scaled from other doses, and the other elements and quantities are unchecked at this one. No measured shift was compared for Ge.", "limits": "There is no silicon channel, gate metal or fixed charge, and the layer was put at the interface by hand. The potentials have no explicit long-range electrostatics. PET-MAD's energies favour large dipoles more than r²SCAN's do, so it probably exaggerates differences between layers. The slab's free faces can set its gap. The melt's height is fixed by an assumed volume for each oxide, which the added thickness mostly repeats.", "note": "This is one small glass. Its step scatters from glass to glass by 0.6 to 1.2 V, depending on the layer, so only the mean of many is a prediction. A state's shares are as the DFT code divides it among the atoms, and another division would give other shares.", "zero_of_the_shifts": "The blank only adds HfO₂ to HfO₂, which should shift nothing, yet its vacuum step lies 0.21 ± 0.05 V from that of the stack with no layer, for an unknown cause. So the zero of these shifts is unsure by about that much, and those from the blank were mostly more negative than the measured ones.", "threshold_shift_of_all_cells_V": {"mean": 0.013, "standard_error": 0.075, "cells": 125, "mean_from_the_stack_with_no_layer": 0.232}, "r2SCAN": {"vacuum_step_hafnia_less_silica_eV": -1.87, "slab_gap_eV": 3.913, "highest_filled_state_shares": {"Si": 0.0, "O": 0.95, "Hf": 0.04, "Ge": 0.0}, "lowest_empty_state_shares": {"Si": 0.01, "O": 0.47, "Hf": 0.4, "Ge": 0.13}, "threshold_shift_V": 0.514, "largest_force_left_eV_per_angstrom": 0.092, "dopants": {"Ge": {"effective_coordination_number": 4.6, "oxygen_bond_angstrom": 1.816, "share_of_its_oxygens_on_Si": 0.39, "share_of_its_oxygens_on_Hf": 0.67}}, "Si_O_Si_bridges": 41, "oxygens_on_one_Si": 14, "O_O_bonds": 0}, "structure_from_the_learned_potentials": {"cell_angstrom": [10.5, 10.5, 28.0], "elements": "Si Si O O O O Si Si O Si Si Si O O Si O O O O O Si Si Si O Si Si O O Si Si O Si O O O O O Si Si O O O O O O O O O O O Si O Si O O O Si O O O Si O O O O O O O O Si Si O O O O O O O O Hf Hf O Hf Hf O O Hf O O Hf Hf O O O Hf O O O O O O O Hf O O Hf Hf Hf Hf O O Hf Hf O O O Hf Hf O O O O O O Hf O O Hf Hf O O O O Hf O O Hf O O O Hf O Hf O O Ge O O Ge O Ge O O Ge O O", "tags": "010100010111011111010101011000001110111100011011101101011010000110011010122222112222222112211212121211111112222112212221112122121212211111221111111111111111", "positions_angstrom": [[0.085, 1.847, 6.46], [1.036, 8.146, 9.487], [5.733, 1.923, 9.122], [2.369, 0.958, 13.837], [9.48, 2.924, 5.828], [9.494, 8.159, 6.4], [8.336, 3.964, 6.455], [10.066, 9.284, 11.612], [6.788, 7.422, 6.17], [3.057, 3.941, 11.326], [6.926, 1.723, 10.211], [3.041, 2.41, 13.833], [6.843, 3.628, 5.881], [0.773, 5.991, 15.502], [4.429, 8.063, 11.674], [3.946, 5.144, 11.91], [4.797, 9.616, 11.946], [9.971, 7.96, 12.574], [8.656, 5.58, 6.351], [8.129, 6.79, 13.87], [0.212, 9.227, 6.751], [9.551, 1.576, 13.274], [4.4, 2.756, 8.727], [9.774, 0.145, 12.46], [8.275, 7.118, 6.832], [8.831, 7.506, 9.871], [1.017, 9.103, 10.836], [4.267, 8.167, 5.388], [3.259, 9.254, 6.139], [3.869, 7.798, 8.507], [1.657, 8.867, 6.027], [5.261, 3.991, 6.142], [1.228, 8.936, 14.898], [8.16, 6.688, 11.109], [9.785, 5.214, 12.439], [4.216, 2.88, 5.517], [3.077, 7.829, 12.567], [5.966, 0.064, 12.495], [9.014, 6.645, 12.51], [3.557, 3.461, 9.88], [1.594, 2.156, 5.911], [10.28, 0.24, 6.264], [2.362, 7.375, 8.935], [4.53, 7.895, 10.025], [1.858, 3.56, 14.154], [8.092, 7.309, 8.452], [8.374, 1.564, 9.514], [1.524, 4.416, 11.283], [5.499, 7.032, 12.426], [3.715, 9.208, 7.709], [4.941, 5.641, 13.083], [8.942, 9.047, 10.429], [5.203, 6.975, 6.067], [6.072, 4.482, 13.416], [8.313, 3.641, 8.036], [6.662, 9.847, 13.771], [7.703, 7.398, 15.296], [0.012, 2.103, 8.061], [10.385, 7.0, 9.682], [4.516, 6.73, 7.507], [3.172, 1.799, 6.188], [5.078, 5.465, 5.442], [3.427, 1.845, 7.799], [9.834, 3.709, 10.12], [10.401, 2.656, 12.431], [3.462, 0.288, 5.631], [4.916, 3.97, 7.754], [5.5, 1.538, 13.039], [6.845, 0.419, 11.168], [9.313, 2.744, 8.929], [10.488, 4.02, 11.567], [0.502, 9.185, 8.369], [0.51, 3.795, 16.778], [4.394, 4.156, 20.799], [1.918, 2.4, 22.557], [4.727, 5.906, 22.61], [9.976, 2.398, 22.611], [1.918, 5.903, 22.557], [3.333, 2.69, 12.278], [4.671, 5.999, 16.61], [3.284, 9.402, 21.084], [7.166, 9.404, 22.555], [5.872, 7.652, 22.185], [0.62, 4.148, 22.186], [4.394, 0.654, 20.8], [1.866, 7.653, 20.598], [0.619, 7.649, 22.185], [4.174, 2.667, 14.933], [8.578, 3.979, 17.07], [0.622, 0.649, 22.186], [8.535, 9.401, 21.083], [0.587, 5.736, 18.634], [3.08, 5.862, 18.963], [9.646, 0.65, 20.799], [9.574, 2.171, 17.528], [7.117, 7.649, 20.598], [0.275, 0.077, 17.266], [1.918, 9.401, 22.557], [4.115, 5.978, 14.506], [7.168, 5.904, 22.558], [8.067, 2.212, 13.513], [0.665, 2.284, 18.733], [6.346, 0.543, 18.438], [4.059, 9.331, 15.067], [3.198, 2.594, 18.902], [4.446, 2.346, 16.896], [5.907, 9.608, 15.592], [3.283, 5.905, 21.084], [5.869, 0.652, 22.186], [4.726, 9.402, 22.61], [7.164, 2.401, 22.555], [1.254, 0.332, 15.287], [9.844, 5.704, 17.083], [9.977, 5.899, 22.608], [1.866, 4.152, 20.6], [3.05, 7.269, 16.681], [8.533, 2.399, 21.085], [8.534, 5.9, 21.083], [4.724, 2.405, 22.612], [5.904, 2.501, 18.541], [10.446, 7.895, 17.443], [5.576, 4.21, 16.82], [9.644, 4.148, 20.8], [5.959, 0.962, 16.367], [3.284, 2.404, 21.083], [7.116, 0.651, 20.599], [2.433, 1.424, 16.559], [5.869, 4.153, 22.187], [2.835, 7.908, 14.56], [7.114, 4.153, 20.601], [6.074, 7.454, 15.523], [1.867, 0.654, 20.599], [9.645, 7.651, 20.796], [1.857, 7.458, 18.384], [6.168, 8.957, 17.888], [8.393, 2.567, 19.041], [2.212, 0.732, 18.452], [8.33, 0.483, 17.476], [4.395, 7.654, 20.797], [9.976, 9.399, 22.61], [7.016, 4.213, 18.365], [8.456, 8.891, 18.879], [1.824, 4.083, 18.541], [2.532, 9.283, 18.896], [8.292, 6.032, 18.945], [1.646, 4.491, 15.557], [4.305, 0.532, 18.11], [5.91, 6.268, 18.264], [6.59, 2.902, 12.852], [8.142, 6.466, 16.491], [9.329, 9.377, 17.33], [3.006, 4.445, 16.736], [8.255, 8.901, 15.814], [7.122, 7.549, 18.682], [6.872, 3.08, 11.132], [10.096, 1.353, 14.807]]}, "structure_after_r2SCAN": {"cell_angstrom": [10.5, 10.5, 28.0], "elements": "Si Si O O O O Si Si O Si Si Si O O Si O O O O O Si Si Si O Si Si O O Si Si O Si O O O O O Si Si O O O O O O O O O O O Si O Si O O O Si O O O Si O O O O O O O O Si Si O O O O O O O O Hf Hf O Hf Hf O O Hf O O Hf Hf O O O Hf O O O O O O O Hf O O Hf Hf Hf Hf O O Hf Hf O O O Hf Hf O O O O O O Hf O O Hf Hf O O O O Hf O O Hf O O O Hf O Hf O O Ge O O Ge O Ge O O Ge O O", "tags": "010100010111011111010101011000001110111100011011101101011010000110011010122222112222222112211212121211111112222112212221112122121212211111221111111111111111", "positions_angstrom": [[0.085, 1.847, 6.46], [1.026, 8.112, 9.458], [5.733, 1.923, 9.122], [2.496, 0.582, 13.503], [9.48, 2.924, 5.828], [9.494, 8.159, 6.4], [8.336, 3.964, 6.455], [10.083, 9.077, 11.653], [6.788, 7.422, 6.17], [3.116, 3.738, 11.312], [6.95, 1.586, 10.138], [3.218, 2.009, 13.568], [6.843, 3.628, 5.881], [1.168, 5.714, 15.147], [4.456, 7.786, 11.632], [4.003, 4.858, 12.014], [4.756, 9.362, 11.888], [10.022, 7.71, 12.546], [8.656, 5.58, 6.351], [8.274, 6.399, 13.856], [0.212, 9.227, 6.751], [9.602, 1.344, 13.32], [4.4, 2.756, 8.727], [9.808, -0.11, 12.572], [8.275, 7.118, 6.832], [8.848, 7.371, 9.865], [1.013, 8.994, 10.852], [4.267, 8.167, 5.388], [3.259, 9.254, 6.139], [3.869, 7.798, 8.507], [1.657, 8.867, 6.027], [5.261, 3.991, 6.142], [1.19, 8.548, 14.638], [8.252, 6.436, 11.065], [9.889, 4.972, 12.472], [4.216, 2.88, 5.517], [3.091, 7.447, 12.458], [6.006, -0.223, 12.29], [9.103, 6.379, 12.462], [3.54, 3.53, 9.799], [1.594, 2.156, 5.911], [10.28, 0.24, 6.264], [2.362, 7.375, 8.935], [4.583, 7.713, 9.987], [2.027, 3.144, 13.902], [8.092, 7.309, 8.452], [8.392, 1.502, 9.428], [1.578, 4.163, 11.349], [5.557, 6.777, 12.384], [3.715, 9.208, 7.709], [5.068, 5.378, 13.1], [8.92, 8.879, 10.511], [5.203, 6.975, 6.067], [6.213, 4.227, 13.398], [8.313, 3.641, 8.036], [6.705, 9.499, 13.531], [7.906, 7.224, 15.176], [0.012, 2.103, 8.061], [10.406, 6.931, 9.609], [4.516, 6.73, 7.507], [3.172, 1.799, 6.188], [5.078, 5.465, 5.442], [3.427, 1.845, 7.799], [9.849, 3.641, 10.143], [10.383, 2.392, 12.383], [3.462, 0.288, 5.631], [4.916, 3.97, 7.754], [5.612, 1.232, 12.915], [6.804, 0.176, 10.932], [9.313, 2.744, 8.929], [10.541, 3.786, 11.584], [0.502, 9.185, 8.369], [0.65, 3.502, 16.438], [4.745, 3.653, 20.464], [2.268, 1.897, 22.222], [5.077, 5.402, 22.276], [10.327, 1.895, 22.277], [2.268, 5.4, 22.223], [3.501, 2.356, 12.021], [4.682, 5.506, 16.727], [3.634, 8.899, 20.749], [7.517, 8.901, 22.221], [6.222, 7.148, 21.851], [0.971, 3.645, 21.852], [4.745, 0.15, 20.465], [2.217, 7.15, 20.264], [0.97, 7.146, 21.851], [4.323, 2.278, 14.697], [8.72, 3.618, 16.688], [0.973, 0.146, 21.852], [8.885, 8.898, 20.749], [0.879, 5.248, 18.349], [3.469, 5.407, 18.567], [9.997, 0.147, 20.464], [9.791, 1.771, 17.09], [7.467, 7.146, 20.264], [0.578, -0.415, 16.996], [2.268, 8.898, 22.222], [4.27, 5.657, 14.525], [7.519, 5.401, 22.224], [8.126, 1.948, 13.625], [0.906, 1.815, 18.32], [6.646, 0.033, 18.114], [3.894, 8.946, 14.85], [3.46, 2.104, 18.574], [4.692, 1.874, 16.636], [5.742, 9.25, 15.242], [3.634, 5.402, 20.75], [6.22, 0.148, 21.852], [5.076, 8.899, 22.276], [7.515, 1.898, 22.221], [1.458, -0.079, 14.982], [9.992, 5.34, 16.921], [10.328, 5.396, 22.274], [2.217, 3.649, 20.266], [3.216, 6.943, 16.502], [8.884, 1.896, 20.75], [8.884, 5.397, 20.749], [5.074, 1.902, 22.277], [6.186, 1.981, 18.295], [10.726, 7.421, 17.184], [5.7, 3.75, 16.664], [9.995, 3.644, 20.465], [6.204, 0.538, 16.07], [3.634, 1.901, 20.749], [7.467, 0.148, 20.265], [2.67, 0.969, 16.247], [6.219, 3.65, 21.853], [2.707, 7.363, 14.426], [7.465, 3.65, 20.266], [6.295, 7.316, 15.323], [2.217, 0.151, 20.264], [9.996, 7.148, 20.462], [2.055, 7.029, 18.126], [6.418, 8.482, 17.768], [8.729, 2.178, 18.69], [2.478, 0.221, 18.112], [8.606, 0.071, 17.22], [4.746, 7.151, 20.463], [10.327, 8.896, 22.276], [7.246, 3.705, 18.094], [8.796, 8.423, 18.569], [2.0, 3.53, 18.219], [2.802, 8.809, 18.618], [8.675, 5.49, 18.65], [1.857, 4.131, 15.261], [4.544, 0.013, 17.746], [6.227, 5.745, 18.094], [6.682, 2.625, 12.871], [8.274, 6.39, 16.518], [9.628, 8.967, 17.034], [3.146, 3.971, 16.492], [8.711, 8.616, 15.496], [7.464, 7.062, 18.301], [7.011, 2.845, 11.178], [10.274, 1.139, 14.82]]}, "run_times": ["melt and quench of 2 cells with the learned potential PET-MAD, 64 runs (156 atoms): 2,518 to 5,607 s each on 4 vCPUs (AMD EPYC, Intel Xeon).", "r²SCAN relaxation, 128 runs (156 atoms): 89 to 1,239 s each on 16 vCPUs (AMD EPYC, Intel Xeon).", "HSE06 single point, 3 runs (156 atoms): 444 to 1,556 s each on 16 vCPUs (AMD EPYC, Intel Xeon)."]}